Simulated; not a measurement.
{"formula": "La2Mg4PdAu", "space_group": "Amm2", "property": "electric field gradients and quadrupole couplings", "method": {"name": "r²SCAN", "program": "our DFT code", "known_error": "These runs use's own PAW data, which differ from the ground state's."}, "notes": ["The gradients are for atoms at rest. Vzz is the tensor's principal value of largest size. A coupling is the size of eQVzz/h, for the isotope's tabulated quadrupole moment Q (Stone, IAEA, INDC(NDS)-0833, 2021). A site's number counts its element's sites in the structure's order.", "Spin–orbit coupling is left out, which can move the gradients at and beside Au. In our tests it moved some heavy elements' by next to nothing, and Bi's in Bi₂Se₃ by over half."], "caution": "Some of these results are doubtful; see the notes after them.", "structure": {"cell": {"a": 8.284, "b": 4.455, "c": 10.528}, "sites": [["La", "2a", 0, 0, 0], ["La", "2b", 0.5, 0, 0.1154], ["Mg", "4c", 0.1919, 0, 0.7105], ["Mg", "4c", 0.3011, 0, 0.4029], ["Pd", "2a", 0, 0, 0.279], ["Au", "2b", 0.5, 0, 0.8271]], "relaxed_in": "r²SCAN", "starting_structure": "a calculated one from the Open Quantum Materials Database"}, "values": {"sites": {"La1": {"Vzz_1e21_V_per_m2": 6.16, "asymmetry": 0.39, "isotope": "139La", "quadrupole_coupling_size_MHz": 30.7, "highest_NQR_line_MHz": 6.47}, "La2": {"Vzz_1e21_V_per_m2": 7.4, "asymmetry": 0.39, "isotope": "139La", "quadrupole_coupling_size_MHz": 36.9, "highest_NQR_line_MHz": 7.78}, "Mg1": {"Vzz_1e21_V_per_m2": -0.63, "asymmetry": 0.95, "isotope": "25Mg", "quadrupole_coupling_size_MHz": 3.03, "highest_NQR_line_MHz": 0.807}, "Mg2": {"Vzz_1e21_V_per_m2": -0.74, "asymmetry": 0.17, "isotope": "25Mg", "quadrupole_coupling_size_MHz": 3.55, "highest_NQR_line_MHz": 1.06}, "Pd": {"Vzz_1e21_V_per_m2": 13.7, "asymmetry": 0.4, "isotope": "105Pd", "quadrupole_coupling_size_MHz": 218, "highest_NQR_line_MHz": 63.5}, "Au": {"Vzz_1e21_V_per_m2": 29.5, "asymmetry": 0.29, "Vzz_axis": "along c (towards a neighbouring La)", "isotope": "197Au", "quadrupole_coupling_size_MHz": 390, "highest_NQR_line_MHz": 197}}}, "ground_state": {"method": "r²SCAN", "program": "our DFT code", "energy_above_hull_meV_per_atom": 0, "magnetic_order": "none"}, "notes_on_the_results": {"notes": ["By Löwdin's projections in our DFT code, Au's d orbitals hold 9.69 electrons, and dxy + dx²−y² − (dxz + dyz)/2 − dz² is +0.04, with z along the axis of Vzz. These counts move charge from anions to cations, so they compare only between sites with like neighbours, and to about 0.03 electron. A positive imbalance makes Vzz more positive, but uneven p orbitals, which aren't counted, often outweigh it.", "The gradient at Pd is what is left of large parts that cancel. In our repeats of gradients over 0.3 × 10²¹ V/m² that passed our other checks, our DFT code's and VASP's sizes differed by over a quarter at 3 of 36 sites of Pd.", "The gradient at Au is less sure than the known error says. Those of linear gold(I) were 11 to 38% too small, and those of square-planar gold(III) up to 1.9 mm/s off, most of all where the measured one is near zero.", "At La1, La2, Mg1, Mg2 and Pd, a coarser mesh of k-points may change the gradient by up to a quarter, or by 0.04 × 10²¹ V/m² where it is small.", "Where the asymmetry is near 1, Vzz's sign and axis say little."]}, "run_times": {"this_property": ["Our DFT code, r²SCAN single point with electric field gradients (8 atoms, 2,000 k-points): 5.8 min on 4 vCPUs (Intel Xeon).", "Our DFT code, r²SCAN single point with electric field gradients on a coarser k-mesh as a check (8 atoms, 1,024 k-points): 3.0 min on 4 vCPUs (Intel Xeon).", "Our DFT code, r²SCAN single point (8 atoms, 480 k-points): 45 s on 4 vCPUs (AMD EPYC).", "Together these used 38 vCPU-minutes."]}}